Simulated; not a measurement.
{"formula": "Sr3BiN", "space_group": "Pm-3m", "property": "point defect", "of": {"defect": "Bi on N's site"}, "method": {"name": "HSE06 supercell at one k-point, with the atoms held where r²SCAN+rVV10 left them after a search in PBEsol, and corrected for its size", "program": "VASP 6.6.1, with our DFT code for the band gap and the permittivities, our DFT code for the step to the valence-band top, and pydefect 0.10.1 for the correction", "known_error": "This sort of defect wasn't checked systematically, but donors' levels deeper than 0.1 eV were 0.3 eV from measured ones on average, and anion vacancies' 0.5 eV. Any check of this hybrid's levels against measurement, here or in the notes, used r²SCAN's step from the supercell's highest filled level to the valence-band top. None was repeated with the hybrid's own step, which is used here. That step is calculated in our DFT code, and is taken to be the same in VASP."}, "notes": ["Charges from +2 to −2 were calculated, in a supercell of 50 atoms whose images lie 11.6 Å apart. There, at one mean-value k-point, away from Γ, VASP relaxed 14 defect structures with PBEsol, and then, with r²SCAN+rVV10, the best at each charge that the defect held. A relaxation stops, often at its first step in the second functional, once it is predicted to gain under 4 meV more in the first or 8 meV in the second, and that gain is counted. One that runs out of steps may have up to 50 meV left. The size correction (after Kumagai and Oba) uses a static permittivity of 28.", "An electron that might trap itself beside it wasn't sought. Only the nearest neighbours are listed, so longer bonds may be left out.", "The remaining notes are on the crystal's structure and ground state.", "The ground state's two gaps alone don't show whether spin–orbit coupling has inverted the bands.", "Without spin–orbit coupling, the gap in r²SCAN+rVV10 of a compound of Pb, Bi or Po can be far wider than the real one, as it is in PbTe and Bi₂Te₃.", "With spin–orbit coupling a gap in r²SCAN+rVV10 is usually too narrow, unless the bands are inverted, so it needn't be nearer the real one than the gap without."], "caution": "The crystal's structure or ground state is in some doubt; see the notes after the results.", "values": {"host_band_gap_eV": 0.92, "stable_charges": [0], "transition_levels": []}, "structure": {"cell": {"a": 5.199}, "sites": [["Sr", "3c", 0, 0.5, 0.5], ["Bi", "1a", 0, 0, 0], ["N", "1b", 0.5, 0.5, 0.5]], "relaxed_in": "r²SCAN+rVV10", "starting_structure": "a calculated one from the Materials Project"}, "ground_state": {"method": "r²SCAN+rVV10", "program": "our DFT code", "energy_above_hull_meV_per_atom": 0, "magnetic_order": "none"}, "notes_on_the_results": {"notes": ["VASP then ran HSE06 on four of the defect's structures and on the perfect cell, with the atoms held. Those are the states that were stable in r²SCAN or might become so, and the hybrid hasn't tested any other charge. The valence-band top is the perfect cell's highest level, moved by HSE06's own step from its k-point to the true top, and the gap of 0.9 eV is HSE06's by our DFT code. These values leave out spin–orbit coupling, which narrows the ground state's gap by 0.21 eV. The step from the perfect cell's highest filled level to the valence-band top is 0.41 eV, by two HSE06 runs in our DFT code on r²SCAN+rVV10's structures: the perfect supercell at its one k-point, and the crystal's own cell on a k-mesh. Having only one k-point shifts that level, usually downwards through the exact exchange, and counting the step from it cancels that error.", "The defect is neutral at every Fermi level, with no level found in the gap. No positive state was found to be stable in the gap (though the crossing (+1/0) lies only 0.01 eV inside the valence band). No negative state was found to be stable in the gap.", "Counting from the valence-band top, the study from r²SCAN+rVV10's energies, in the same gap, has (+1/0) at 0.17 eV.", "At a charge of 0, it has 6 Sr at 2.93 Å, where N had 6 Sr at 2.60 Å.", "The remaining notes are on the crystal's structure and ground state.", "Learned potentials relaxed some other structures of this formula and put them higher, and DFT didn't calculate them, so one may still be lower."]}, "run_times": {"this_property": ["Our DFT code, r²SCAN single point, 2 runs (5 atoms): 5 s (54 k-points) and 6 s (256 k-points) on 4 vCPUs (AMD EPYC).", "Our DFT code, r²SCAN single point with band energies, 3 runs (5 atoms): from 5 s (256 k-points, bands at 2 k-points) to 10 s (256 k-points, bands at 44 k-points) on 4 vCPUs (AMD EPYC), summing to 21 s.", "Our DFT code, HSE06 single point (5 atoms, 108 k-points): 14 s on 16 vCPUs (AMD EPYC).", "Our DFT code, r²SCAN DFPT Γ-point phonons, permittivity and Born charges with their ground state (5 atoms, 256 k-points, 2,048-point k-mesh for the density and further k-points of its own for the field's response): 26 s on 16 vCPUs (AMD EPYC).", "pydefect, finite-size charge corrections, 22 runs: 2 to 4 s each on 4 vCPUs (AMD EPYC), summing to 50 s.", "Our DFT code, HSE06 single point of the perfect supercell for the step to the valence-band top (50 atoms, 1 k-point): 59 s on 16 vCPUs (Intel Xeon).", "Our DFT code, HSE06 single point with band edges for the step to the valence-band top (5 atoms, 125 k-points): 19 s on 16 vCPUs (Intel Xeon).", "Its runs, timed or not, include those on the perfect crystal, and the semilocal search for the defect's structures."]}}